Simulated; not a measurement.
{"formula": "Mg3CdO4", "space_group": "Cmmm", "property": "electric field gradients and quadrupole couplings", "method": {"name": "r²SCAN", "program": "dft", "known_error": "In our tests on 74 crystals, 83 quadrupole couplings of various elements lay typically 10% from the measured ones, and within 25% four times in five, though small ones can be far off."}, "notes": ["The gradients are for atoms at rest. Vzz is the tensor's principal value of largest size. A coupling is the size of eQVzz/h, for the isotope's tabulated quadrupole moment Q (Stone, IAEA, INDC(NDS)-0833, 2021). A site's number counts its element's sites in the structure's order.", "The remaining notes are on the crystal's structure and ground state.", "The gap in r²SCAN is typically 20 to 30% too narrow, by our tests."], "caution": "Some of these results are doubtful; see the notes after them.", "structure": {"cell": {"a": 6.186, "b": 8.719, "c": 3.07}, "sites": [["Mg", "2a", 0, 0, 0], ["Mg", "4f", 0.25, 0.25, 0.5], ["Cd", "2b", 0.5, 0, 0], ["O", "4h", 0.2282, 0, 0.5], ["O", "4i", 0, 0.2402, 0]], "relaxed_in": "r²SCAN", "starting_structure": "a calculated one from the Alexandria database"}, "values": {"sites": {"Mg1": {"Vzz_1e21_V_per_m2": -0.42, "asymmetry": 0.49, "Vzz_axis": "along c", "isotope": "25Mg", "quadrupole_coupling_size_MHz": 2.04, "highest_NQR_line_MHz": 0.588}, "Mg2": {"Vzz_1e21_V_per_m2": -0.48, "asymmetry": 0.92, "Vzz_axis": "at 44° to its shortest bond (to O)", "isotope": "25Mg", "quadrupole_coupling_size_MHz": 2.3, "highest_NQR_line_MHz": 0.615}, "Cd": {"Vzz_1e21_V_per_m2": 2.7, "asymmetry": 0.56}, "O1": {"Vzz_1e21_V_per_m2": 0.58, "asymmetry": 0.77, "isotope": "17O", "quadrupole_coupling_size_MHz": 0.357, "highest_NQR_line_MHz": 0.098}, "O2": {"Vzz_1e21_V_per_m2": 0.6, "asymmetry": 0.76, "isotope": "17O", "quadrupole_coupling_size_MHz": 0.372, "highest_NQR_line_MHz": 0.102}}}, "ground_state": {"method": "r²SCAN", "program": "dft", "energy_above_hull_meV_per_atom": 77, "magnetic_order": "none"}, "notes_on_the_results": {"notes": ["Where the asymmetry is near 1, Vzz's sign and axis say little."]}, "run_times": {"this_property": ["r²SCAN single point with electric field gradients (8 atoms, 432 k-points): 7 s on 4 vCPUs (AMD EPYC)."]}}